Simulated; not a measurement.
{"formula": "Y3Rh2Sn4", "space_group": "C2/m", "property": "optical response and colour of a metal", "method": {"name": "r²SCAN", "program": "dft", "known_error": "In our tests on 21 metals, its reflectance near 633 nm missed the measured one by 4 percentage points in the median, but by 19 to 28 in copper, TiN and AuAl₂, and in an earlier test by 38 in VN."}, "notes": ["The spectrum is that of independent particles, without local fields or spin–orbit coupling. The free electrons' damping isn't calculated, but taken as 0.1 eV. The transitions between bands are smeared by 0.1 eV, and their lifetimes, which would smooth peaks and dips, are left out.", "A reflectance is a flat surface's at normal incidence, and the colour is that of its mirror reflection in daylight. They and ε are means over polarisations. The film is free-standing and has that mean ε, and the sunlight is AM1.5G. The sphere is far smaller than the wavelength, and a value for a range is a mean over photon energy.", "The lowest plasmon is taken as the first energy at which ε₁ rises through zero with an ε₂ under 2, or under 5 if that zero is sharp. The strongest peak of energy loss can lie far higher. Over 8 eV ε₁ often grazes zero, so the plasmon can be many eV wide, and another zero could have counted. Its energy hasn't been tested against measurement."], "values": {"unscreened_plasma_energy_of_free_electrons_eV": 2.77, "least_unscreened_plasma_energy_over_polarisations_eV": 2.05, "polarisation_of_plasmon_and_onset": "in the direction in which the crystal conducts best", "lowest_plasmon_eV": 14.2, "interband_onset_eV": null, "reflectance_percent": {"450 nm": 45, "550 nm": 47, "633 nm": 50, "650 nm": 50}, "permittivity_at_633_nm": {"ε1": 2.6, "ε2": 19}, "interband_ε2": {"0.5 eV": 52, "0.75 eV": 36, "1 eV": 25, "1.25 eV": 20, "1.5 eV": 20, "2 eV": 18, "3 eV": 13, "5 eV": 9.6}, "colour_CIELAB": {"L*": 75, "a*": 1, "b*": 2, "C*": 3}, "sunlight_absorbed_by_an_opaque_piece_percent": 49, "daylight_through_a_10_nm_film_percent": 27, "width_of_hyperbolic_range_eV": 0.0, "absorption_of_a_small_sphere_in_water_um2_per_um3": {"400 to 700 nm": 15, "700 to 1350 nm": 5.9}, "mean_interband_ε2_from_800_to_2500_nm": 28}, "structure": {"cell": {"a": 11.352, "b": 4.528, "c": 8.661, "beta": 108.08}, "sites": [["Y", "2a", 0, 0, 0], ["Y", "4i", 0.3659, 0, 0.3146], ["Rh", "4i", 0.3049, 0, 0.6213], ["Sn", "4i", 0.0833, 0, 0.3906], ["Sn", "4i", 0.2982, 0, 0.9243]], "relaxed_in": "r²SCAN", "starting_structure": "a guess, made by putting other elements into a structure that a learned potential had relaxed, and scaling its cell"}, "ground_state": {"method": "r²SCAN", "program": "dft", "energy_above_hull_meV_per_atom": 37, "magnetic_order": "none"}, "notes_on_the_results": {"notes": ["The free electrons' plasma energy is 2.77 eV (3.1 along b, 3.0 at 18° from a and 2.0 at 36° from c). The plasmon is given for light polarised in the direction in which the crystal conducts best. That polarisation's ε₁ first rises through zero at 0.58 eV, but with an ε₂ of 48 that is too damped to count as a plasmon. The lowest zero that is sharp, or has little loss, is the plasmon at 14.20 eV.", "For light polarised in the direction in which the crystal conducts best, the ε₂ of the transitions between bands is already over 1 at 0.3 eV, the lowest energy that is looked at, so no onset is given. A clear window, in which it stays under 1 just above the plasmon, is looked for only where the plasmon lies under 5 eV.", "At 633 nm, depending on the polarisation, the reflectance runs from 46 to 55%, a contrast of 9 points.", "The absorption of a small sphere of it in water has no strong, clear peak between 0.5 and 5 eV, but rises to 52 μm² per μm³ by 5 eV. The sphere's plasmon needs ε₁ near −3.5 and a small ε₂.", "From 3.09 eV to 4.31 eV, ε₁ is negative for one polarisation and positive for another, and that is the widest of several such stretches. But to count as hyperbolic it has to be larger in size than ε₂ in both, and no such range is 0.05 eV wide. Within that stretch it comes nearest at 3.68 eV, where ε is −0.95 + 11i at 14° from a and 1.5 + 10i at 32° from c."]}, "run_times": {"this_property": ["r²SCAN single point with independent-particle optics (9 atoms, 288 k-points, 148 bands, k·p interpolation between the k-points): 2.2 min on 4 vCPUs (Intel Xeon)."]}}